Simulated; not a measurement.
{"formula": "Li2CdMoF8", "space_group": "C2/m", "property": "relaxed structure and formation energy", "method": {"name": "r²SCAN+U (U = 2.7 eV on Mo)", "program": "dft", "known_error": "On oxides and halides with a U in our tests, it missed measured formation enthalpies by 0.03 eV per atom and volumes by 1% on average. Its competing phases and elements may have used any of our builds. Put on one zero, their energies agreed within 0.13 meV per atom in nine of ten, but about one magnetic run in fifty ended in another state."}, "notes": ["A learned potential took the relaxation's first steps, and DFT finished it. No distortion of lower symmetry was looked for, except any that an order of spins or orbitals brings, so the crystal may be unstable against one.", "The hull is built from a list of measured and predicted phases of these elements, in the same method. Most of those were relaxed by a learned potential and then loosely by DFT, which in a few left the potential's cell as it was.", "The energies of the metals with a U, and of O₂, F₂ and Cl₂, each have a shift that is fitted to measured formation enthalpies.", "In our tests on fluorides of Cr and Co, the method favoured the metal's higher valence by about 0.2 eV per metal atom, which bears on the energy above the hull.", "A label such as F1 counts that element's sites, in the structure's order.", "The formation energy is relative to bcc Li, hcp Cd, Mo's fitted energy and F₂'s fitted energy.", "Our list of phases has no other structure of this formula, so none was compared.", "The gap in r²SCAN+U may be too narrow, but a U on Mo or W can also open a gap in a crystal that is really a metal.", "r²SCAN+U can choose the wrong magnetic order, or give one to a crystal that really has none.", "With a U, an order of the d orbitals can distort a crystal far more than it really does."], "caution": "Some of these results are doubtful; see the notes after them.", "structure": {"cell": {"a": 6.423, "b": 6.754, "c": 6.833, "beta": 90.73}, "sites": [["Li", "4i", 0.4962, 0, 0.2121], ["Cd", "2a", 0, 0, 0], ["Mo", "2c", 0, 0, 0.5], ["F", "4g", 0, 0.3124, 0], ["F", "4h", 0, 0.2842, 0.5], ["F", "4i", 0.2043, 0, 0.7162], ["F", "4i", 0.2053, 0, 0.2766]], "relaxed_in": "r²SCAN+U (U = 2.7 eV on Mo)", "before_relaxation": {"source": "a calculated one from the Alexandria database", "space_group": "Cmmm", "cell": {"a": 6.631, "b": 6.877, "c": 6.937}, "sites": [["Li", "4k", 0, 0, 0.2148], ["Cd", "2b", 0.5, 0, 0], ["Mo", "2c", 0.5, 0, 0.5], ["F", "4i", 0, 0.1889, 0], ["F", "4j", 0, 0.2151, 0.5], ["F", "8o", 0.2962, 0, 0.2811]]}}, "values": {"formation_energy_eV_per_atom": -2.804, "energy_above_hull_meV_per_atom": 57, "band_gap_eV": 1.91, "gap_is_direct": false, "least_direct_gap_eV": 2.06, "density_g_per_cm3": 4.19, "volume_Å3_per_atom": 12.35, "magnetic_order": "ferromagnetic", "kind_of_order_is_decided_in_this_method": false, "net_moment_μB_per_formula_unit": 2.0, "dimensions_of_bonding": 3, "is_polar": false, "nearest_neighbours_Å": {"Mo–F": 1.92, "Li–F": 1.93, "Cd–F": 2.11}, "neighbours": {"Li": "6 F (3 at 1.93, 1 at 1.98 and 2 at 2.45 Å) [LiF₆ octahedron, uneven bonds, angles 73 to 102°]", "Cd": "6 F (2 at 2.11, 2 at 2.29 and 2 at 2.36 Å) [CdF₆ octahedron, uneven bonds, angles 69 to 111°]", "Mo": "6 F (2 at 1.92, 2 at 1.96 and 2 at 2.03 Å) [MoF₆ octahedron, angles 82 to 98°]", "F1": "2 Li at 1.93 Å and 1 Cd at 2.11 Å", "F2": "1 Mo at 1.92 Å and 2 Li at 2.45 Å", "F3 and F4": "1 Mo at 1.96 to 2.03 Å, 1 Li at 1.93 to 1.98 Å and 1 Cd at 2.29 to 2.36 Å"}, "shortest_distances_of_other_pairs_Å": {"Li–Li": 2.9, "Cd–Mo": 3.42, "Li–Cd": 3.48, "Li–Mo": 3.77}, "lowest_mixture_of_other_formulas": [{"formula": "Li2MoF6", "space_group": "P4_2/mnm", "share_of_atoms": 0.75, "formation_energy_eV_per_atom": -2.978, "structure_is_from": "the Materials Project"}, {"formula": "CdF2", "space_group": "Fm-3m", "share_of_atoms": 0.25, "formation_energy_eV_per_atom": -2.509, "structure_is_from": "the Materials Project"}], "energy_above_that_mixture_meV_per_atom": 57}, "notes_on_the_results": {"notes": ["Another state ties with parallel spins, which are shown by convention.", "The lowest orders that were compared lie within 1 meV per magnetic atom of each other, so in this method the crystal would order only below about 10 K, if at all, unless other pairs of spins couple more strongly.", "The crystal's structure is within 0.1 Å of space group Cmmm.", "The crystal's relaxation began in space group Cmmm with 12 atoms in the primitive cell, and didn't keep that symmetry.", "Through its 6 F, Li shares edges with 2 Li, and corners with 4 Cd and 4 Mo. Through its 6 F, Cd shares edges with 2 Mo, and corners with 8 Li. Through its 6 F, Mo shares edges with 2 Cd, and corners with 8 Li.", "The magnetic order is undecided, since the lowest states are too close to rank with confidence.", "The gap depends on the order: in r²SCAN+U and on the same k-points, another state, with opposed spins and no net moment, has a gap that is 0.13 eV wider.", "Occupations of the d shells' natural orbitals, out of 1 for each spin, with U = 2.7 eV on Mo: Mo, majority 0.98, 0.97, 0.31, 0.27, 0.23 and minority 0.28, 0.25, 0.19, 0.15, 0.12.", "The electrons with a U may settle in several states, and this is the lowest that a search found in this cell. The orbitals with a U have less symmetry than the starting structure, and the atoms were free to follow.", "The band gap is indirect, from Γ to the zone-boundary point k = (0, 1, 0.5). Both edges of the gap belong to the majority spin. The least direct gap within one spin lies at Γ. Here k is in the reciprocal axes of the conventional cell."]}, "run_times": {"relaxation_and_ground_state": ["The learned potential PET-MAD, first guess at the structure, which DFT may not use (12 atoms): 14 s on 4 vCPUs (AMD EPYC).", "r²SCAN+U single point, 15 runs: from 10 s (12 atoms, 36 k-points, light settings) to 31 s (24 atoms, 24 k-points, spin-polarised, light settings) on 4 vCPUs (Intel Xeon), summing to 5.0 min.", "r²SCAN+U single point, 2 runs (24 atoms, 24 k-points, spin-polarised, light settings): 11 s each on 16 vCPUs (Intel Xeon).", "r²SCAN+U search for the lowest filling of the orbitals, 3 runs (12 atoms, spin-polarised, light settings): from 21 s (30 k-points) to 8.2 min (32 k-points) on 4 vCPUs (Intel Xeon), summing to 11 min.", "r²SCAN+U relaxation, 5 runs (spin-polarised): from 16 s (12 atoms, 256 k-points, 2 steps) to 47 s (24 atoms, 128 k-points, 2 steps) on 16 vCPUs (Intel Xeon), summing to 2.4 min.", "r²SCAN+U relaxation (12 atoms, 64 k-points, 10 steps): 36 s on 4 vCPUs (Intel Xeon).", "r²SCAN+U single point with band energies, 2 runs (12 atoms, 256 k-points, spin-polarised): 10 s (bands at 33 k-points) and 17 s (bands at 135 k-points) on 16 vCPUs (Intel Xeon).", "Together these used 2.0 vCPU-hours."]}}